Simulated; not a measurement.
{"step": "MoBr4* → MoBr3* + Br*", "covered_by": "Zn*, 16 in the cell, or 14.3 a nm²", "face": "Mo(110)", "about": "Part of a network of reactions for the thermal atomic layer deposition of Mo on itself. The slab was cut from the crystal at rev-vdW-DF2's lattice (a = 3.149 Å), and is 6.7 Å thick, with its lowest 50% of atoms held. In rev-vdW-DF2's tests of this slab with Cl, CO and an adatom, a finer k-mesh than the energies' moved an energy of adsorption by up to 0.03 eV (1.5%), a wider cell (where the site was the same) by 0.02 eV (0.8%), and more held layers by 0.02 eV (0.9%), where the percentages are of those energies' mean size. ", "method": "Plane-wave PAW DFT in our DFT code. rev-vdW-DF2 made the structures and vibrations, from starts that learned potentials proposed, and r²SCAN+rVV10, optB88-vdW and RPBE are single points on those structures. optB88-vdW is close kin to rev-vdW-DF2, so their agreement shows little. RPBE has no dispersion, so it binds large fragments too weakly, to the slab and to each other. A star marks what is adsorbed. Energies are electronic, with no zero-point energy unless they say so. PET-MAD ran with D3 dispersion. The slab is Mo64, with its lowest 32 atoms held, in a cell of 1.12 nm² by 25 Å, with a dipole correction. Its k-mesh is 2×2 shifted for structures and 3×3 for energies, which are extrapolated from a Gaussian smearing of 0.2 eV. Each energy had a search for lower electronic states. rev-vdW-DF2's also tested for a magnet, and the other methods have spin only where it found one. In a bond or a structure the slab's atoms are marked (s) and the layer's (l), and z is from the slab's highest atom under the layer alone. Atoms count as bonded within 1.22 times the sum of their covalent radii plus 0.1 Å, and hollows of different stacking aren't told apart. Wavenumbers are with the slab held still, so by the reduced mass the stretch of a bond to one of its atoms is too low, by up to about half where that atom is much the lighter. The layer is held still too, so the stretch of a heavy atom's bond to one of its light atoms can be several times too low. The layer serves as the surface. Its atoms stay near their places in the lowest arrangement found in which all touch the slab, and none of the slab's moves by over about 1.8 Å. Each energy is taken against that layer alone. Whatever the equation names is added to the whole layer. Whether such a layer would form, or last at a process's temperature, isn't tested here. Each reactant and product is at its lowest found, in a cell of its own with the whole layer.", "the_layer_alone_in_rev-vdW-DF2": {"copies_by_their_bonds": {"Zn to 4 Mo": 16}, "contacts_of_bonding_length_between_copies": {"Zn–Zn": 32}}, "search": "The learned potential PET-MAD began 18 scans and 40 guesses with the bonds half made, and refined the lowest. DFT tried 4 of its lowest paths, and a lower one may exist. Moves between sites are taken to be faster than the step.", "known_errors": ["Against 15 barriers of small molecules on Ru, Rh, Ir and NiAl, derived from measurements (three are those of functionals that match molecular beams, one of them RPBE), the mean absolute error was 0.41 eV (46% of the mean size) in rev-vdW-DF2, 0.50 (55%) in r²SCAN+rVV10, 0.35 (39%) in optB88-vdW and 0.16 (18%) in RPBE. On average rev-vdW-DF2 put the 7 from the gas 0.56 eV (77%) too low, the 5 splittings on the surface 0.29 eV (31%) too low and the 3 recombinations 0.28 eV (22%) too high. In rev-vdW-DF2, 29 differences between them of over 0.2 eV (0.87 on average) were 58% off, and 86% had the right sign. So rev-vdW-DF2 missed our pass mark (0.2 eV and 25%, with differences under 50% off and 85% right in sign). RPBE met it. Trends between faces are barely tested. No measured case had a halogen, a precursor or a large ligand, or was on Mo or a silicide.", "In all 26 whole reactions that were checked against tabulated enthalpies (of metal halides, carbonyls and RuO₄), all four methods put the way from the gaseous precursor to the film too far uphill, by a mean 1.6 to 1.9 eV a molecule (47% to 57% of the mean size). Their spread doesn't show this error, and how it's shared among the steps is unknown.", "That check is of clean faces. Among spectators only two values were checked, water's binding among O on Ru and CO's barrier to burning among O on Rh (with 0.44 of a layer, against the measured 0.5), and the mean absolute error was 0.18 eV (20% of the mean size) in rev-vdW-DF2, 0.33 (37%) in r²SCAN+rVV10, 0.18 (21%) in optB88-vdW and 0.27 (30%) in RPBE. These are too few for a pass.", "A lower arrangement may exist. A fragment that is no step's reactant has seldom had such a start.", "Of 161 random states and tops on covered faces, a search twice as long from another seed found one lower by over 0.1 eV for 29 (18%), by 1.12 eV at most, and only a higher one for 25. It found one for 1 of the 2 that had none.", "In 14 random cases with no spin in the narrower cells, VASP's r²SCAN+rVV10 gave the saddles' heights over their two ends within 0.008 eV of this program's on average (1.0% of their mean size), and 0.04 eV at worst."], "outcome": "The top is a saddle that was converged on DFT's forces, with a negative curvature along its mode. DFT relaxations from its two sides gave the structures before and after it. Those could stop at 0.05 eV/Å, so either may be a shelf and no true minimum.", "top_above_the_reactants_eV": {"covered": {"rev-vdW-DF2": 0.48, "r²SCAN+rVV10": 0.85, "optB88-vdW": 0.51, "RPBE": 0.66, "range": "0.37 eV, 59% of their mean size (0.37 eV without RPBE)"}}, "top_above_the_free_molecule_eV": {"covered": {"rev-vdW-DF2": -1.88, "r²SCAN+rVV10": -2.3, "optB88-vdW": -1.98, "RPBE": -0.11, "range": "2.19 eV, 140% of their mean size (0.42 eV without RPBE)", "signs": "agree"}}, "rates": {"about": "By transition-state theory, at kT/h over the highest in free energy of the top and the two sides, with no tunnelling, diffusion or count of equivalent paths. Where two fragments meet, a constant is per site, and is to be multiplied by both coverages. The adsorbate's atoms vibrate harmonically on a rigid slab, with imaginary modes and those under 50 cm⁻¹ raised to that, which understates the entropy of what is loosely bound. They leave out the layer's own vibrations and the entropy of its arrangements. The products apart have no energy here, so no rise to them is counted.", "°C": [200, 300, 400], "forward": {"rev-vdW-DF2_zero_point_change_to_the_top_eV": -0.01, "rev-vdW-DF2_prefactor_over_the_top_at_300_°C_per_s": "1.3e+13", "log10_rate_constant_per_s": {"rev-vdW-DF2": [8.2, 9.1, 9.7], "r²SCAN+rVV10": [4.2, 5.8, 6.9], "optB88-vdW": [7.8, 8.8, 9.4], "RPBE": [6.2, 7.4, 8.3], "range": [4.0, 3.3, 2.8], "range_without_RPBE": [4.0, 3.3, 2.8]}}, "from_the_gas": {"about": "Of an ideal gas that is trapped at every collision, and then either leaves or takes this step, on 15 sites a nm².", "collisions_per_site_and_s_at_10_Pa": [4000.0, 3600.0, 3300.0], "log10_chance_per_collision": {"rev-vdW-DF2": [0.0, 0.0, 0.0], "r²SCAN+rVV10": [0.0, 0.0, 0.0], "optB88-vdW": [0.0, 0.0, 0.0], "RPBE": [-4.5, -4.5, -4.4], "range": [4.5, 4.5, 4.4], "range_without_RPBE": [0.0, 0.0, 0.0]}}}, "in_rev-vdW-DF2": {"apart": {"MoBr4*": "Mo to 1 Zn; Br to 1 Zn (×4)"}, "along_the_path": {"before": {"eV_against_the_top_on_the_structures_mesh": -0.39, "parting_Mo1–Br5_Å": 2.58, "bonded": "Mo to 3 Zn; Br to 1 Zn (×4)"}, "top": {"eV_against_the_top_on_the_structures_mesh": 0.0, "parting_Mo1–Br5_Å": 3.74, "bonded": "Mo to 3 Zn; Br to 1 Zn (×3); Br to 2 Zn"}, "after": {"eV_against_the_top_on_the_structures_mesh": -0.06, "parting_Mo1–Br5_Å": 4.69, "bonded": "Mo to 3 Zn; Br to 1 Zn (×2); Br to 2 Zn"}}, "at_the_top": {"bonds_to_the_slab_Å": {"Mo1–Zn(l)": [2.62, 2.71, 2.74], "Br2–Zn(l)": [2.7], "Br3–Zn(l)": [2.82], "Br4–Zn(l)": [2.83], "Br5–Zn(l)": [2.58, 2.62]}, "own_bonds_Å": {"Mo1–Br2": 2.49, "Mo1–Br3": 2.55, "Mo1–Br4": 2.58}, "bader_charge_e": -1.17, "bader_charges_e": {"Mo1": 0.79, "Br2": -0.48, "Br3": -0.48, "Br4": -0.49, "Br5": -0.5}, "work_function_eV": {"the_layer_alone": 4.59, "with_it": 4.86}, "moment_of_the_cell_μB": 1.74, "wavenumbers_cm-1": "34i 25 34 41 47 61 68 69 71 77 128 137 179 195 232", "structure_Å": "Mo1 0.00 0.00 4.25; Br2 -1.71 1.69 4.93; Br3 2.37 0.83 4.71; Br4 0.64 -2.46 4.64; Br5 -3.19 -1.96 4.34; Zn(l) -1.22 -0.90 2.12; Zn(l) 1.47 -0.88 2.12; Zn(l) 0.58 1.68 2.21; Zn(l) -2.10 1.63 2.26; Zn(l) 3.35 1.72 2.22; Zn(l) -0.31 -3.55 2.20; Zn(l) -3.11 -3.52 2.22; Zn(l) -4.03 -0.81 2.19"}}, "notes": ["The clean face's top is no saddle."], "doubts": ["Some of these results are doubtful; see the notes after them."], "notes_on_the_results": {"doubts": ["In rev-vdW-DF2 4 of 6 starts of MoBr4* on the clean face didn't stay as they were. The lowest of those became Mo* + 4 Br*, 1.16 eV below the given state, which may be short-lived.", "On PET-MAD 110 of 112 starts of MoBr4* on the clean face broke up, so it may split as it lands. Its state is only the lowest that stayed whole."]}, "run_times": ["a search for a fragment's layers with the learned potential PET-MAD (89 atoms): 1,170 s on 16 vCPUs (AMD EPYC).", "anneals by molecular dynamics, and relaxations with a learned potential, and not DFT (80 atoms): 114 s on one shared H100.", "relaxations with a learned potential, and not DFT (80 atoms): 1 s on one shared H100.", "rev-vdW-DF2 relaxation of a slab in our DFT code (80 atoms): 41 s on 16 vCPUs (AMD EPYC).", "rev-vdW-DF2 single point on a slab in our DFT code, with a search for lower electronic states, 4 runs (80 to 85 atoms): 25 to 423 s each on 16 vCPUs (AMD EPYC).", "a search for a fragment's poses with the learned potential PET-MAD (85 atoms): 567 s on 16 vCPUs (AMD EPYC).", "a search for a step's saddles with the learned potential PET-MAD (85 atoms): 661 s on 16 vCPUs (Intel Xeon).", "rev-vdW-DF2 search for a saddle and its ends in our DFT code, with the learned potential PET-MAD choosing the steps (85 atoms): 3,467 s on 16 vCPUs (AMD EPYC).", "r²SCAN+rVV10 single point on a slab in our DFT code, with a search for lower electronic states, 2 runs (80 to 85 atoms): 216 to 451 s each on 16 vCPUs (AMD EPYC).", "optB88-vdW single point on a slab in our DFT code, with a search for lower electronic states, 2 runs (80 to 85 atoms): 76 to 360 s each on 16 vCPUs (AMD EPYC).", "RPBE single point on a slab in our DFT code, with a search for lower electronic states, 2 runs (80 to 85 atoms): 56 to 367 s each on 16 vCPUs (AMD EPYC, Intel Xeon).", "rev-vdW-DF2 force constants of an adsorbate by finite differences in our DFT code (85 atoms): 2,325 s on 16 vCPUs (Intel Xeon)."]}